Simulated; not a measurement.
{"formula": "K2MgPu3O12", "space_group": "P-1", "property": "relaxed structure and formation energy", "method": {"name": "r²SCAN+U (U = 1 eV on Pu)", "program": "dft", "known_error": "On 18 oxides and halides of Np and Pu in our tests, each left out of the fit of its elements' energies, it missed measured formation enthalpies by 0.04 eV per atom on average, but, partly against estimated enthalpies, it put some halides 0.05 to 0.27 too low."}, "notes": ["DFT took every step of the relaxation. No distortion of lower symmetry was looked for, except any that an order of spins or orbitals brings, so the crystal may be unstable against one.", "The values with spin–orbit coupling rest on a further run, with no atom moved and the spins started along c. All the others leave it out.", "The hull is built from a list of measured and predicted phases of these elements, in the same method. Most of those were relaxed by a learned potential and then loosely by DFT, which in a few left the potential's cell as it was.", "The energies of the metals with a U, and of O₂, F₂ and Cl₂, each have a shift that is fitted to measured formation enthalpies.", "The density takes Pu's mass number as 244.", "A label such as Pu1 counts that element's sites, in the structure's order.", "The formation energy is relative to bcc K, hcp Mg, Pu's fitted energy and O₂'s fitted energy.", "Our list of phases has no other structure of this formula, so none was compared.", "The moments on plutonium are the spins alone, without the orbital moment, which opposes the spin and is usually as large or larger. The real moments on plutonium, and their order, may be quite different, or they may vanish.", "Plutonium has no stable isotope, so this crystal is radioactive.", "The formation energy isn't corrected for spin–orbit coupling.", "In our tests on NpO₂ and PuO₂, the gap in r²SCAN+U was 0.9 to 1.4 eV too narrow (against the measured gaps in McCleskey et al., J. Appl. Phys. 113, 013515, 2013).", "With spin–orbit coupling a gap in r²SCAN+U is usually too narrow, so it needn't be nearer the real one than the gap without.", "r²SCAN+U can choose the wrong magnetic order, or give one to a crystal that really has none.", "With a U, an order of the f orbitals can distort a crystal far more than it really does."], "caution": "Some of these results are doubtful; see the notes after them.", "values": {"formation_energy_eV_per_atom": -2.417, "energy_above_hull_meV_per_atom": 111, "band_gap_eV": 1.35, "gap_is_direct": true, "least_direct_gap_eV": 1.35, "density_g_per_cm3": 5.53, "volume_Å3_per_atom": 17.14, "magnetic_order": "ferrimagnetic", "kind_of_order_is_decided_in_this_method": false, "net_moment_μB_per_formula_unit": 2.0, "band_gap_with_spin_orbit_eV": 1.1, "dimensions_of_bonding": 3, "is_polar": false, "nearest_neighbours_Å": {"Pu–O": 1.83, "Mg–O": 2.03, "K–O": 2.87}, "neighbours": {"K": "8 O at 2.87 to 3.57 Å [3 more O at 3.80 to 3.89 Å]", "Mg": "6 O (2 at 2.03, 2 at 2.05 and 2 at 2.08 Å) [MgO₆ octahedron, angles 86 to 94°]", "Pu1 and Pu2": "6 O at 1.84 to 2.19 Å [PuO₆ octahedron, uneven bonds]", "Pu3": "6 O (2 at 1.83, 2 at 2.11 and 2 at 2.30 Å, the nearest two 180° apart) [PuO₆ octahedron, uneven bonds, angles 85 to 95°]", "O1 and O6": "1 Pu at 1.83 to 1.86 Å, 1 Mg at 2.03 to 2.08 Å and 1 K at 2.87 to 3.19 Å", "O2": "2 Pu at 2.05 and 2.19 Å (139° apart) and 2 K at 2.91 and 3.52 Å", "O3": "1 Pu at 1.84 Å, 1 Mg at 2.05 Å and 1 K at 3.25 Å", "O4": "2 Pu at 1.96 and 2.30 Å (134° apart) and 2 K at 2.95 and 3.57 Å", "O5": "2 Pu at 2.11 Å (136° apart) and 1 K at 3.07 Å"}, "shortest_distances_of_other_pairs_Å": {"Mg–Pu": 3.65, "K–Pu": 3.81, "K–Mg": 3.86, "Pu–Pu": 3.91}, "lowest_mixture_of_other_formulas": [{"formula": "K2Pu2O7", "space_group": "P-1", "share_of_atoms": 0.611, "formation_energy_eV_per_atom": -2.598, "structure_is_by_analogy": true}, {"formula": "PuO2", "space_group": "Fm-3m", "share_of_atoms": 0.167, "formation_energy_eV_per_atom": -3.613, "structure_is_from": "the Materials Project"}, {"formula": "MgO", "space_group": "Fm-3m", "share_of_atoms": 0.111, "formation_energy_eV_per_atom": -3.047, "structure_is_from": "the Materials Project"}, {"formula": "O2", "share_of_atoms": 0.111}], "energy_above_that_mixture_meV_per_atom": 111}, "structure": {"cell": {"a": 7.297, "b": 7.353, "c": 7.366, "alpha": 65.14, "beta": 64.46, "gamma": 64.65}, "sites": [["K", "2i", 0.3194, 0.4999, 0.3295], ["Mg", "1a", 0, 0, 0], ["Pu", "1b", 0, 0, 0.5], ["Pu", "1c", 0, 0.5, 0], ["Pu", "1d", 0.5, 0, 0], ["O", "2i", 0.0475, 0.6879, 0.0695], ["O", "2i", 0.0499, 0.6897, 0.6706], ["O", "2i", 0.0614, 0.0579, 0.6845], ["O", "2i", 0.3054, 0.3503, 0.9348], ["O", "2i", 0.3238, 0.9189, 0.3205], ["O", "2i", 0.3245, 0.9221, 0.9491]], "relaxed_in": "r²SCAN+U (U = 1 eV on Pu)", "before_relaxation": {"source": "a calculated one from the Alexandria database", "space_group": "R-3m", "cell": {"a": 7.859, "c": 17.587}, "sites": [["K", "6c", 0, 0, 0.3738], ["Mg", "3a", 0, 0, 0], ["Pu", "9d", 0.5, 0, 0.5], ["O", "18h", 0.1283, 0.8717, 0.9357], ["O", "18h", 0.1297, 0.8703, 0.1921]]}}, "notes_on_the_results": {"notes": ["The crystal's relaxation began in space group R-3m with 18 atoms in the primitive cell, and didn't keep that symmetry.", "Through its 6 O, Mg shares corners with 6 Pu. Through its 6 O, each Pu shares corners with 2 Mg and 4 Pu (Pu–O–Pu 134 to 139°). That count leaves out K.", "The magnetic order is undecided, since the lowest states are too close to rank with confidence.", "Occupations of the f shells' natural orbitals, out of 1 for each spin, with U = 1 eV on Pu: Pu3, majority 0.99, 0.97, 0.62, 0.36, 0.28, 0.21, 0.15 and minority 0.50, 0.26, 0.20, 0.15, 0.13, 0.07, 0.00; Pu2, majority 0.99, 0.59, 0.53, 0.34, 0.25, 0.23, 0.19 and minority 0.51, 0.39, 0.24, 0.22 × 2, 0.20, 0.00; Pu1, majority 0.99, 0.61, 0.46, 0.44, 0.26, 0.24, 0.20 and minority 0.52, 0.30, 0.27, 0.22, 0.21, 0.17, 0.00. These 5f orbitals are found without spin–orbit coupling, which would mix them, so the real states are combinations of them.", "The electrons with a U may settle in several states, and this is the lowest that a search found in this cell. The orbitals with a U have less symmetry than the starting structure, and the atoms were free to follow.", "The band gap is direct, at the zone-boundary point k = (0.5, 0.5, 0.5). Both edges of the gap belong to the majority spin. Here k is in the reciprocal axes of the conventional cell."]}, "run_times": {"relaxation_and_ground_state": ["The learned potential PET-OMat, first guess at the structure, which DFT may not use (18 atoms): 10 s on 4 vCPUs (AMD EPYC).", "r²SCAN+U single point, 26 runs (18 atoms): from 40 s to 7.7 min (both of those: 3×3×3 k-mesh, spin-polarised) on 4 vCPUs (Intel Xeon), summing to 74 min.", "r²SCAN+U single point, 52 runs (spin-polarised): from 7 s (18 atoms, 3×3×3 k-mesh, light settings) to 2.0 min (36 atoms, 12 k-points, light settings) on 16 vCPUs, summing to 32 min.", "r²SCAN+U search for the lowest filling of the orbitals, 6 runs (18 atoms, spin-polarised, light settings): from 54 s (12 k-points) to 2.7 min (2×2×2 k-mesh) on 4 vCPUs (Intel Xeon), summing to 9.2 min.", "r²SCAN+U relaxation, 14 runs (spin-polarised): from 96 s (18 atoms, 144 k-points, 2 steps) to 23 min (36 atoms, 72 k-points, 5 steps) on 16 vCPUs, summing to 1.7 h.", "r²SCAN+U relaxation, stopped by an error (18 atoms, 4×4×4 k-mesh, spin-polarised, 30 steps): 21 min on 16 vCPUs (Intel Xeon).", "r²SCAN+U single point with band energies, 4 runs (18 atoms, spin-polarised): from 15 s (3×3×3 k-mesh, bands at 15 k-points) to 2.0 min (144 k-points, bands at 154 k-points) on 16 vCPUs, summing to 5.0 min.", "r²SCAN+U+SOC single point with band energies, 2 runs (18 atoms, 3×3×3 k-mesh): 2.3 min (bands at 15 k-points) and 19 min (with a search for the band edges over many further k-points) on 16 vCPUs (Intel Xeon).", "Together these used 53 vCPU-hours."]}}